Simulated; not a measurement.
{"formula": "K2ScHBr6", "space_group": "P-1", "property": "electric field gradients and quadrupole couplings", "method": {"name": "r²SCAN+rVV10", "program": "dft", "known_error": "In our tests on 74 crystals, 83 quadrupole couplings of various elements lay typically 10% from the measured ones, and within 25% four times in five, though small ones can be far off."}, "notes": ["The gradients are for atoms at rest. Vzz is the tensor's principal value of largest size. A coupling is the size of eQVzz/h, for the isotope's tabulated quadrupole moment Q (Stone, IAEA, INDC(NDS)-0833, 2021). A site's number counts its element's sites in the structure's order.", "Our tests had no ²H.", "The remaining notes are on the crystal's structure and ground state.", "The gap of a halide in r²SCAN+rVV10 is typically 25 to 35% too narrow, by our tests."], "caution": "The crystal's structure or ground state is in some doubt; see the notes after the results.", "values": {"sites": {"K": {"Vzz_1e21_V_per_m2": 1.2, "asymmetry": 0.49, "isotope": "39K", "quadrupole_coupling_size_MHz": 1.75, "highest_NQR_line_MHz": 0.906}, "Sc": {"Vzz_1e21_V_per_m2": 2.77, "asymmetry": 0.43, "isotope": "45Sc", "quadrupole_coupling_size_MHz": 14.7, "highest_NQR_line_MHz": 3.09}, "H": {"Vzz_1e21_V_per_m2": 0.42, "asymmetry": 0.16, "isotope": "2H", "quadrupole_coupling_size_MHz": 0.029, "highest_NQR_line_MHz": 0.023}, "Br1": {"Vzz_1e21_V_per_m2": 26.2, "asymmetry": 0.48, "Vzz_axis": "towards a neighbouring H", "isotope": "79Br", "quadrupole_coupling_size_MHz": 196, "highest_NQR_line_MHz": 102}, "Br2": {"Vzz_1e21_V_per_m2": 10.4, "asymmetry": 0.6, "Vzz_axis": "towards a neighbouring Sc", "isotope": "79Br", "quadrupole_coupling_size_MHz": 77.6, "highest_NQR_line_MHz": 41.1}, "Br3": {"Vzz_1e21_V_per_m2": 11.6, "asymmetry": 0.3, "Vzz_axis": "towards a neighbouring Sc", "isotope": "79Br", "quadrupole_coupling_size_MHz": 86.6, "highest_NQR_line_MHz": 43.9}}}, "structure": {"cell": {"a": 6.491, "b": 7.612, "c": 7.876, "alpha": 126.62, "beta": 90.72, "gamma": 101.41}, "sites": [["K", "2i", 0.2029, 0.3638, 0.7331], ["Sc", "1a", 0, 0, 0], ["H", "1g", 0, 0.5, 0.5], ["Br", "2i", 0.1925, 0.7498, 0.6559], ["Br", "2i", 0.2174, 0.919, 0.2226], ["Br", "2i", 0.303, 0.3533, 0.1292]], "relaxed_in": "r²SCAN+rVV10", "starting_structure": "a calculated one from the Alexandria database"}, "ground_state": {"method": "r²SCAN+rVV10", "program": "dft", "energy_above_hull_meV_per_atom": 42, "magnetic_order": "none"}, "notes_on_the_results": {"notes": ["By Löwdin's projections, Br1's p orbital along the axis of Vzz holds 1.57 electrons, and the two across it 1.88 each on average; Br2's p orbital along the axis of Vzz holds 1.79 electrons, and the two across it 1.90 each on average; Br3's p orbital along the axis of Vzz holds 1.78 electrons, and the two across it 1.90 each on average. These counts move charge from anions to cations, so they compare only between sites with like neighbours, and to about 0.03 electron. In our tests such counts followed large changes of a gradient, but not always those of about 10%.", "The remaining notes are on the crystal's structure and ground state.", "The crystal's relaxation moved far from the starting structure."]}, "run_times": {"this_property": ["r²SCAN+rVV10 single point with electric field gradients (10 atoms, 144 k-points): 10 s on 16 vCPUs (Intel Xeon).", "r²SCAN+rVV10 single point (10 atoms, 144 k-points): 21 s on 16 vCPUs (Intel Xeon).", "Together these used 8.3 vCPU-minutes."]}}